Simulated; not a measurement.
{"formula": "Au4BrCl3", "space_group": "Cmm2", "property": "Bader charges", "method": {"name": "r²SCAN+rVV10, with Bader's analysis of the density", "program": "our DFT code", "known_error": "In our tests on over 100 crystals, our DFT code's and VASP's mean charges of an element differed by 0.01 e in the median, and by about 0.3 e at most, in perchlorates, where our DFT code's match a calculation with all the electrons."}, "notes": ["Sites are numbered by element in the order of the structure's list, and are given only where an element's atoms differ by 0.05 e or more.", "A Bader charge is not an oxidation state: in a salt it's usually smaller, and in an alloy it also counts how the atoms share the space.", "Our own script averages the atoms' charges, and gives any maximum of the density on a bond between two like atoms of a non-metal or metalloid to those atoms.", "The values leave out spin–orbit coupling.", "The remaining notes are on the crystal's structure and ground state.", "In our tests on compounds of Rh, Ir, Pd, Pt or Au with oxygen or a halogen, the gap in r²SCAN+rVV10 was typically 30 to 50% narrower than HSE06's, which may itself be too wide."], "structure": {"cell": {"a": 5.967, "b": 5.934, "c": 11.3}, "sites": [["Au", "4d", 0.2504, 0, 0], ["Au", "4e", 0, 0.2505, 0.5149], ["Br", "2a", 0, 0, 0.3419], ["Cl", "2a", 0, 0, 0.8414], ["Cl", "2b", 0, 0.5, 0.1594], ["Cl", "2b", 0, 0.5, 0.6765]], "relaxed_in": "r²SCAN+rVV10", "starting_structure": "a calculated one from the Open Quantum Materials Database"}, "values": {"mean_charges_e": {"Au": 0.3, "Br": -0.19, "Cl": -0.34}, "charges_of_unlike_sites_e": {"Au1": 0.33, "Au2": 0.27}, "mean_basin_volumes_Å3": {"Au": 23.1, "Br": 30.5, "Cl": 25.7}}, "ground_state": {"method": "r²SCAN+rVV10", "program": "our DFT code", "energy_above_hull_meV_per_atom": 17, "magnetic_order": "none"}, "run_times": {"this_property": ["Our DFT code, r²SCAN+rVV10 single point with Bader charges (8 atoms, 196 k-points): 15 s on 4 vCPUs (AMD EPYC)."]}}